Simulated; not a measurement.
{"formula": "CsAuF6", "space_group": "R-3", "property": "Seebeck coefficient against doping and temperature", "of": {"carriers": "electrons"}, "method": {"name": "Boltzmann equation at a constant relaxation time, on HSE06's bands with spin–orbit coupling, as our own script fitted them to its levels and r²SCAN's", "program": "The DFT code and BoltzTraP2 26.3.1", "known_error": "In our only tests with gaps over 1 eV in r²SCAN, on three oxides and TiCoSb, whose gaps reach 2.2 eV, it fell short of all 14 measured coefficients, typically by a third."}, "notes": ["BoltzTraP2 interpolated the bands from 76 k-points that symmetry leaves distinct, and misses further points near the edges by about 1 meV.", "Each mass is that of one parabolic band with as many electrons and the same conductivity or Seebeck coefficient.", "The values without an axis are for grains of all orientations side by side.", "While one sign of carrier conducts, the coefficient depends on how the relaxation time changes with energy, and not on its length. The second set of values has scattering in proportion to the density of states, which in doped crystals missed measurements by more, nearly always falling short, and sometimes had the wrong sign.", "Doping only moves the Fermi level in the static crystal's bands, which is crude at 10²¹ per cm³. Phonon drag and polarons are left out, and whether the crystal can be so doped or so heated isn't calculated.", "The remaining notes are on the crystal's structure and ground state.", "In our tests on compounds of Rh, Ir, Pd, Pt or Au with oxygen or a halogen, the gap in r²SCAN was typically 30 to 50% narrower than HSE06's, which may itself be too wide.", "With spin–orbit coupling a gap in r²SCAN is usually too narrow, so it needn't be nearer the real one than the gap without."], "caution": "Some of these results are doubtful; see the notes after them.", "values": {"net_doping_per_cm3": [1e+18, 1e+19, 1e+20, 1e+21], "seebeck_coefficient_microvolt_per_K": {"300 K": [-802, -603, -405, -209], "600 K": [-847, -649, -450, -250], "900 K": [-862, -663, -464, -264]}, "seebeck_coefficient_with_scattering_by_density_of_states_microvolt_per_K": {"300 K": [-746, -547, -350, -157], "600 K": [-817, -618, -420, -221], "900 K": [-842, -644, -445, -245]}, "seebeck_coefficient_by_axis_microvolt_per_K": {"a": {"300 K": [-798, -599, -401, -204], "600 K": [-843, -645, -446, -246], "900 K": [-858, -660, -461, -261]}, "c": {"300 K": [-819, -620, -422, -228], "600 K": [-861, -663, -464, -264], "900 K": [-872, -673, -474, -274]}}, "conductivity_over_relaxation_time_1e18_per_ohm_m_s": {"300 K": [0.0033, 0.033, 0.33, 3.0], "600 K": [0.0016, 0.016, 0.16, 1.5], "900 K": [0.001, 0.01, 0.1, 0.98]}, "conductivity_over_relaxation_time_by_axis_1e18_per_ohm_m_s": {"a": {"300 K": [0.004, 0.04, 0.4, 3.6], "600 K": [0.0019, 0.019, 0.19, 1.8], "900 K": [0.0012, 0.012, 0.12, 1.1]}, "c": {"300 K": [0.002, 0.02, 0.19, 1.8], "600 K": [0.0011, 0.011, 0.11, 1.0], "900 K": [0.00074, 0.0074, 0.073, 0.7]}}, "fermi_level_above_the_conduction_band_bottom_eV": {"300 K": [-0.19, -0.13, -0.07, -0.01], "600 K": [-0.44, -0.32, -0.2, -0.08], "900 K": [-0.7, -0.52, -0.34, -0.16]}, "conductivity_mass_in_electron_masses": {"300 K": [8.5, 8.5, 8.6, 9.4], "600 K": [17, 17, 17, 19], "900 K": [27, 27, 27, 29]}, "seebeck_mass_in_electron_masses": {"300 K": [11, 11, 11, 10], "600 K": [7.7, 7.7, 7.7, 7.3], "900 K": [5.8, 5.8, 5.7, 5.5]}, "highest_power_factor_over_relaxation_time_1e10_W_per_m_K2_s": {"300 K": 13, "600 K": 9.5, "900 K": 6.8}, "doping_at_that_power_factor_per_cm3": {"300 K": 1e+21, "600 K": 1e+21, "900 K": 1e+21}, "seebeck_coefficient_at_that_power_factor_microvolt_per_K": {"300 K": -209, "600 K": -250, "900 K": -264}, "gap_of_these_bands_eV": 4.45}, "structure": {"cell": {"a": 7.864, "c": 7.968}, "sites": [["Cs", "3a", 0, 0, 0], ["Au", "3b", 0, 0, 0.5], ["F", "18f", 0.0496, 0.2165, 0.6411]], "relaxed_in": "r²SCAN", "starting_structure": "a calculated one from the Materials Cloud three-dimensional crystals database, as copied in the data set Massive Atomic Diversity"}, "ground_state": {"method": "r²SCAN", "program": "dft", "energy_above_hull_meV_per_atom": 0, "magnetic_order": "none"}, "notes_on_the_results": {"notes": ["The electrons are so heavy that they may hop rather than move in bands, which the calculation assumes.", "The bands are r²SCAN's, corrected by a fit to HSE06's own levels at 44 k-points. Near the edges the fit misses a point that is left out of it by about 1 meV, on average.", "The bands have a gap of 4.45 eV, against a gap of 2.82 eV in r²SCAN with spin–orbit coupling.", "Within 0.3 eV of their bottom, the conduction bands have minima at the zone-boundary point k = (0.5, 0.5, 0) (3 valleys), at Γ (one valley, 0.04 eV higher), at Γ (one valley, 0.08 eV higher) and at a point near k = (0.01, 0.6, 0.37) (one valley, 0.09 eV higher). Here k is in the reciprocal axes of the conventional cell. Valleys with a barrier of under 15 meV between them count as one.", "The highest power factor is sought among the dopings of 10¹⁷ to 10²¹ per cm³ that give the coefficient the carriers' own sign, and leave the Fermi level within 0.5 eV of the gap. At 300, 600 and 900 K it is still rising at one of those limits."]}, "run_times": {"this_property": ["r²SCAN+SOC single point with band energies, 4 runs (8 atoms, 81 k-points): from 7 s (bands at 40 k-points) to 11 s (bands at 50 k-points) on 16 vCPUs (AMD EPYC), summing to 32 s.", "Gaussian-process model of a hybrid's correction to the bands, 3 runs: 1 s each on 4 vCPUs (Intel Xeon), summing to 3 s.", "HSE06+SOC single point with band energies, 2 runs (8 atoms, 54 k-points, light settings): 85 s (bands at 18 k-points) and 92 s (bands at 14 k-points) on 16 vCPUs (AMD EPYC).", "BoltzTraP2, band interpolation and Boltzmann transport (8 atoms, 8 bands, 76 irreducible k-points): 5 s on 4 vCPUs (Intel Xeon).", "BoltzTraP2, band interpolation and search for valleys (8 atoms, 8 bands, 76 irreducible k-points): 2 s on 4 vCPUs (Intel Xeon).", "Together these used 56 vCPU-minutes."]}}